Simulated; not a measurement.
{"what": "the Al 2p and O 1s XPS lines at a defect", "defect": "Al in place of Hf", "place": "3.3 Å from the electrode's outer plane at interface 1, in the monoclinic HfO₂", "stack": "monoclinic HfO₂(010) between TiN(001) electrodes with 3.7 more O per nm²", "series": ["XPS lines: Impurities in place of the oxide's cation at interface 1, in a stack of monoclinic HfO₂(010) between TiN(001) electrodes with 3.7 more O per nm², by the element", "XPS lines: Al in place of the oxide's cation at the interface, for monoclinic HfO₂ between electrodes, by the electrode"], "model": "The clean cell has 296 atoms and an area of 107 Å², with sides of 10.6 and 10.7 Å. It repeats the electrode and the oxide with no vacuum, so it's a shorted capacitor with two interfaces, whose outer planes of metal are 21.8 Å apart. The electrode is 5 atomic planes of rock-salt TiN(001). It's strained by +2.5% and −3.0% in the plane, to fit the oxide, which has r²SCAN's lattice. The oxide has 4 O atoms beyond its formula for each interface. From interface 1 to 2, its planes of 8 cations have 12, 16, 16, 16, 16, 16, 16 and 12 O atoms before, between and after them. The learned potential PET-MAD annealed its faces from 2200 K, with springs that kept the electrode whole and the layers from mixing. r²SCAN took the lowest of 3 such stacks, tried 14 local disturbances on it (none of the last round lowered it by over 0.06 eV), and relaxed its atoms and period. It is one model, and a real interface has many structures. ", "method": "XPS binding energies by ΔSCF in VASP 6.6.1, with plane waves to 420 eV and PAW potentials, in the meta-GGA r²SCAN, the meta-GGA LAK and the GGA PBEsol, each self-consistent. A binding energy is the total energy with one core electron taken from one atom, less the ground state's, with the atoms held. The valence electrons relax about the hole. The hole is spherical and has no spin, and the other core electrons are frozen, so there are no multiplets, spin–orbit splittings, satellites or widths. The structures were relaxed beforehand in our DFT code's r²SCAN. The runs have the one k-point (¼, ¼, 0), 0.2 eV of Gaussian smearing and no spin. The electron goes to the Fermi level, so the cell stays neutral. The hole's periodic images are removed by this study's own model of a Gaussian charge between grounded plates, with the oxide's calculated optical permittivity. The metal's electrons screen the hole, partly on its own atom, whose gain is counted in the bands within about 1 eV of the Fermi level. Holes are made only in the metal and within about 5.5 Å of it, since in so small a cell a further one and its images can pull the oxide's conduction band down to the Fermi level. The defect has the lowest form that a search found near its site, from starts that were built by rule or proposed by learned potentials. It's named as it was built, and its bonds show what it became. Only a few of the added and near atoms have a hole. Most near ones were picked for a bond to an added atom or for the largest change of their potential in our DFT code, so they aren't typical. The Fermi level sets its charge. Its own images are removed by that model too, with the static permittivity and a charge that is fitted to the far atoms' levels. The PAW files are Al_GW, Hf_sv_GW, N, O and Ti_sv. Where mixing didn't settle, a run went on by direct minimisation, and any error from FEXCP is that first try's.", "known_errors": "Against measurements, this study's HSE06 values (r²SCAN's at metals) were off on average by 0.32 eV (28.4%) in 55 shifts of atoms at interfaces or defects (with the right sign in 50 of the 51 of 0.3 eV or more), 0.33 eV (12.1%) in 16 shifts between layers (with the right sign in 16 of the 16 of 0.3 eV or more) and 0.42 eV (42% of a typical shift of 1 eV) in 38 lines counted from another element's or from a metal's Fermi level. Our marks are 25% with nine right signs in ten for each of the first two groups, and 0.5 eV for the third. By those, the first misses. Without GeO₂'s values, whose miss led us to change Ge's PAW file, the first group was 0.29 eV (26.6%) off, and the first misses. 49 more measured values have no calculated one. A measured peak's assignment to a bonding is itself often inferred, and some were measured on another shell, as Ga's and Ge's 3d. Of the shifts in the first two groups, O's 12 were 0.50 eV (32.1%) off. As a test of the frozen core, HSE06's shifts between gas molecules were set against all-electron ΔSCF in PySCF: Al 2p was, on average over 2 shifts, 0.15 eV (12%) off; O 1s was, on average over 15 shifts, 0.02 eV (1%) off. The oxide's binding energies include this model's interface dipole, and are probably too high: against 18 measurements, such stacks' barriers for electrons in our DFT code's HSE06 were 0.8 eV off on average (25%) with oxidised interfaces and 1.3 eV (42%) with stoichiometric ones, mostly too low. In r²SCAN, in two stacks on Ru, a 4 × 4 mesh of k-points lowered the metal's line by 0.12 to 0.13 eV, which can be most of a metal atom's shift, and six of the oxide's by up to 0.06 eV (6% of a shift of 1 eV). In four stacks, twice the area moved eight of the oxide's lines by −0.07 to +0.12 eV. It raised most those whose hole draws part of an electron into the oxide, as happens where the barrier is low. ", "conventions": "A shift is positive where the binding energy is higher, and counts from a layer's mean line in the clean stack: O 1s from that of the monoclinic HfO₂(010). A mean line is that of the layer's regular inner atoms, with their mean initial state and the mean screening of up to three of them. In the oxide they are those 3 to 5.5 Å from the metal, which screens them more than it would a thick film, and so unevenly that this zero is uncertain by a few tenths of an eV. A shift's initial-state part is that of the core's Kohn–Sham level in the ground state, and its final-state part is the rest, which comes from how the hole is screened. Each binding energy is calculated as a difference from the same line in a gas, and put on an absolute scale by the measured Al 2p at 79.33 eV in Al(C₅H₇O₂)₃ (as given in Schaaf, Lawrence Berkeley Laboratory preprint LBL-4176, 1975, on an old scale that is probably about 0.2 eV low) and O 1s at 539.9 eV in H₂O (as given in Huang, J. Chem. Theory Comput., 20, 7990, 2024). A shift uses no measured value. Bader charges are our DFT code's, in r²SCAN, without the hole. Atoms keep their numbers in the clean stack. A depth counts from the plane that divides two layers, which an interface's own atoms can lie on either side of. Added atoms follow the last. A change is an atom's binding energy with the defect, less its own in the clean stack. Places in Å count from the defect's centre, with z across the layers.", "mean_lines_of_the_clean_stack": [{"line": "O 1s", "layer": "monoclinic HfO₂(010)", "inner_atoms": 32, "of_which_a_hole_counts_in_the_mean": 3, "shift_eV": "the zero", "O 1s binding energy from the Fermi level, eV": {"r²SCAN": 530.87, "LAK": 530.89, "PBEsol": 530.91}, "standard_deviation_of_their_initial_state_shifts_in_PBEsol_eV": 0.19, "part of the line that is screening by the other layers, in the continuum model, eV": -0.27}], "the_same_atoms_in_the_clean_stack": [{"atom": "O127", "place": "1.9 Å into the monoclinic HfO₂(010) from the electrode's outer plane at interface 1", "bonds_angstrom": {"Ti105": 1.952, "Hf135": 2.011, "Hf131": 2.173}, "bond_angles_degrees": [103, 127, 129], "bader_charge": -1.31, "O 1s shift, eV": {"r²SCAN": -0.5, "LAK": -0.49, "PBEsol": -0.48}, "parts_of_PBEsol's_shift_eV": {"initial_state": -0.08, "final_state": -0.4}, "O 1s binding energy from the Fermi level, eV": {"r²SCAN": 530.38, "LAK": 530.4, "PBEsol": 530.43}, "its_gain_of_electrons_with_the_hole_in_r²SCAN": -0.01}, {"atom": "O139", "place": "4.3 Å into the monoclinic HfO₂(010) from the electrode's outer plane at interface 1", "bonds_angstrom": {"Hf155": 2.002, "Hf131": 2.008, "Hf135": 2.18}, "bond_angles_degrees": [103, 107, 144], "bader_charge": -1.32, "O 1s shift, eV": {"r²SCAN": -0.31, "LAK": -0.31, "PBEsol": -0.29}, "parts_of_PBEsol's_shift_eV": {"initial_state": -0.33, "final_state": 0.04}, "O 1s binding energy from the Fermi level, eV": {"r²SCAN": 530.57, "LAK": 530.58, "PBEsol": 530.62}, "its_gain_of_electrons_with_the_hole_in_r²SCAN": 0.0}], "with_the_defect": [{"place": "3.3 Å into the monoclinic HfO₂(010) from the electrode's outer plane at interface 1", "new_bonds_angstrom": {"O121–Al297": 1.8, "O126–Al297": 1.98, "O139–Al297": 1.84, "O143–Al297": 1.88, "O147–Al297": 1.92}, "atoms_with_a_hole": [{"atom": "Al297", "which": "added", "place": "3.3 Å into the monoclinic HfO₂(010) from the electrode's outer plane at interface 1", "bonds_angstrom": {"O121": 1.803, "O139": 1.84, "O143": 1.878, "O147": 1.92, "O126": 1.983}, "bader_charge": 2.59, "Al 2p binding energy from the Fermi level, eV": {"r²SCAN": 74.85, "LAK": 74.92, "PBEsol": 74.76}, "its_gain_of_electrons_with_the_hole_in_r²SCAN": 0.0}, {"atom": "O127", "which": "2.9 Å from the defect's centre", "place": "1.8 Å into the monoclinic HfO₂(010) from the electrode's outer plane at interface 1", "bonds_angstrom": {"Ti105": 1.766, "Hf135": 1.93}, "bond_angles_degrees": [145], "bader_charge": -1.18, "O 1s shift, eV": {"r²SCAN": -1.18, "LAK": -1.19, "PBEsol": -1.12}, "parts_of_PBEsol's_shift_eV": {"initial_state": -0.48, "final_state": -0.64}, "O 1s binding energy from the Fermi level, eV": {"r²SCAN": 529.7, "LAK": 529.7, "PBEsol": 529.79}, "its_gain_of_electrons_with_the_hole_in_r²SCAN": 0.0, "change_eV": {"r²SCAN": -0.68, "LAK": -0.71, "PBEsol": -0.64}, "parts_of_PBEsol's_change_eV": {"initial_state": -0.4, "final_state": -0.24}}, {"atom": "O139", "which": "bonded to the added Al", "place": "4.1 Å into the monoclinic HfO₂(010) from the electrode's outer plane at interface 1", "bonds_angstrom": {"Al297": 1.84, "Hf155": 2.024, "Hf135": 2.151}, "bond_angles_degrees": [104, 120, 136], "bader_charge": -1.44, "O 1s shift, eV": {"r²SCAN": -0.36, "LAK": -0.37, "PBEsol": -0.33}, "parts_of_PBEsol's_shift_eV": {"initial_state": -0.51, "final_state": 0.18}, "O 1s binding energy from the Fermi level, eV": {"r²SCAN": 530.52, "LAK": 530.52, "PBEsol": 530.58}, "its_gain_of_electrons_with_the_hole_in_r²SCAN": 0.0, "change_eV": {"r²SCAN": -0.05, "LAK": -0.06, "PBEsol": -0.04}, "parts_of_PBEsol's_change_eV": {"initial_state": -0.18, "final_state": 0.14}}], "near_atoms_angstrom": {"Al297": [0.0, 0.0, 0.0], "O121": [1.12, -0.62, -1.27], "O139": [-0.24, -1.63, 0.81], "O143": [1.27, 0.96, 0.99], "O147": [-1.33, 0.74, 1.17], "O126": [-0.74, 1.4, -1.19], "O127": [-1.26, -2.17, -1.51], "Hf153": [0.02, 2.19, 2.26], "O151": [2.46, -1.61, 1.35], "Hf134": [-2.53, 2.12, -0.2], "Ti104": [1.19, -0.8, -3.0], "Hf135": [-1.84, -2.92, 0.18], "O122": [-3.29, 0.22, -1.21], "Hf133": [2.73, 2.27, 0.06], "Ti115": [-0.6, 1.6, -3.11], "N98": [-0.91, -0.35, -3.43], "O138": [-1.13, 3.23, 0.99]}, "PBEsol's initial-state changes of the near atoms' lines, with no hole, eV": {"O121 1s": -0.26, "O139 1s": -0.18, "O143 1s": 0.1, "O147 1s": -0.09, "O126 1s": 0.03, "O127 1s": -0.4, "Hf153 4f": 0.01, "O151 1s": 0.05, "Hf134 4f": 0.12, "Ti104 2p": -0.14, "Hf135 4f": -0.19, "O122 1s": -0.01, "Hf133 4f": 0.08, "Ti115 2p": 0.19, "N98 1s": -0.14, "O138 1s": 0.06}}], "agreement_of_the_functionals_on_the_changes": {"margin": 0.1, "all methods": {"on_each_atom's_sign": {"agree": 1, "disagree": 0, "too_close_to_tell": 1}, "on_each_pair's_order": {"agree": 1, "disagree": 0}}, "LAK against r²SCAN": {"on_each_atom's_sign": {"agree": 1, "disagree": 0, "too_close_to_tell": 1}, "on_each_pair's_order": {"agree": 1, "disagree": 0}, "mean_difference": -0.02, "mean_absolute_difference_as_percent_of_the_mean_size": 5.5, "mean_absolute_difference_in_changes_between_atoms_as_percent_of_their_mean_size": 3.2}, "PBEsol against r²SCAN": {"on_each_atom's_sign": {"agree": 1, "disagree": 0, "too_close_to_tell": 1}, "on_each_pair's_order": {"agree": 1, "disagree": 0}, "mean_difference": 0.025, "mean_absolute_difference_as_percent_of_the_mean_size": 6.8, "mean_absolute_difference_in_changes_between_atoms_as_percent_of_their_mean_size": 4.8}}, "median minutes for one hole on 32 CPUs, with each functional starting from the last one's orbitals": {"PBEsol": 13.9, "r²SCAN": 10.5, "LAK": 16.8}, "run_times": ["single points of the ground state in VASP, in PBEsol, then r²SCAN, then LAK, 2 runs (296 atoms): 3,055 to 3,448 s each on 32 vCPUs (AMD EPYC).", "single points with a core hole in VASP, in PBEsol, then r²SCAN, then LAK, 7 runs (296 atoms): 1,651 to 4,613 s each on 32 vCPUs (AMD EPYC)."]}